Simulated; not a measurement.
{"formula": "Ag2IrF6", "space_group": "P4_2/mnm", "property": "electric field gradients and quadrupole couplings", "method": {"name": "r²SCAN", "program": "dft", "known_error": "These runs use the DFT code's usual PAW data, as the ground state did."}, "notes": ["The gradients are for atoms at rest. Vzz is the tensor's principal value of largest size. A coupling is the size of eQVzz/h, for the isotope's tabulated quadrupole moment Q (Stone, IAEA, INDC(NDS)-0833, 2021). A site's number counts its element's sites in the structure's order.", "Spin–orbit coupling is left out, which can move the gradients at and beside Ir. In our tests it moved some heavy elements' by next to nothing, and Bi's in Bi₂Se₃ by over half.", "The gradients are those of the magnetic state, whose order, uneven filling of the orbitals or slight distortion can give a site a gradient or an asymmetry that the structure's symmetry forbids. Where it makes a site's atoms differ, the largest is given. An NQR line leaves out the hyperfine field of that order, which would split it.", "The gradient at Ir depends on how its open d shell is filled, which spin–orbit coupling, left out here, can change. In our tests on four salts of Fe with nearly degenerate d orbitals, the splittings were mostly 1.6 to 3 times too large.", "The remaining notes are on the crystal's structure and ground state.", "The magnetic orders were compared without spin–orbit coupling, which is strong on Ir, and can change which is lowest.", "r²SCAN can choose the wrong magnetic order, or give one to a crystal that really has none."], "caution": "The crystal's structure or ground state is in some doubt; see the notes after the results.", "values": {"sites": {"Ag": {"Vzz_1e21_V_per_m2": 3.85, "asymmetry": 0.56}, "Ir": {"Vzz_1e21_V_per_m2": -44.2, "asymmetry": 0.19, "Vzz_axis": "at right angles to c", "isotope": "191Ir", "quadrupole_coupling_size_MHz": 872, "highest_NQR_line_MHz": 438}, "F1": {"Vzz_1e21_V_per_m2": 16.4, "asymmetry": 0.69}, "F2": {"Vzz_1e21_V_per_m2": 16.4, "asymmetry": 0.17}}}, "structure": {"cell": {"a": 5.146, "c": 10.644}, "sites": [["Ag", "4e", 0, 0, 0.3366], ["Ir", "2a", 0, 0, 0], ["F", "4f", 0.2659, 0.2659, 0], ["F", "8j", 0.3227, 0.3227, 0.3611]], "relaxed_in": "r²SCAN", "starting_structure": "a calculated one from the Open Quantum Materials Database"}, "ground_state": {"method": "r²SCAN", "program": "dft", "energy_above_hull_meV_per_atom": 0, "magnetic_order": "antiferromagnetic", "kind_of_order_is_decided_in_this_method": false}, "notes_on_the_results": {"notes": ["The gradient at Ir is less sure than the known error says.", "The remaining notes are on the crystal's structure and ground state.", "The magnetic order is undecided, since the lowest states are too close to rank with confidence.", "The gap depends on the order: in r²SCAN and on the same k-points, another state, with a net moment of 1.0 μB per formula unit, has a gap that is 0.11 eV narrower.", "Without a U, the gap in r²SCAN of a compound with moments on an open d shell can be several times too narrow.", "We don't give the band gap with spin–orbit coupling, which is in doubt."]}, "run_times": {"this_property": ["r²SCAN single point with electric field gradients (36 atoms, 64 k-points, spin-polarised): 43 s on 16 vCPUs (Intel Xeon)."]}}